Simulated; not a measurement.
{"material": "ScGe on GaAs(001)", "family": "metallic compounds on III–V and II–VI semiconductors", "design": {"semiconductor": "GaAs", "face": "(001)", "contact": "ScGe"}, "name": "ScGe on GaAs(001)", "semiconductor": "GaAs", "semiconductor_face": "(001)", "contact": "ScGe", "contact_structure": "CrB type", "contact_space_group": "Cmcm", "spin": "none, so any magnetic order is left out", "terminating_element": null, "segregated_element": null, "method": "Periodic cells of alternating semiconductor and contact, each with two interfaces and its own orientation of the contact, which takes the strain. The learned potential PET-MAD chose each cell's endings and arrangement. Our DFT code then relaxed all but the semiconductor's middle in r²SCAN (PAW, 480 eV). A barrier joins r²SCAN's Fermi level to the bulk's HSE06 band edges through the electrostatic potential in that middle, with spin–orbit coupling in the valence edge. It and the interface energy are means of the cell's two interfaces. The interface energy is against the bulk semiconductor and the strained contact, whose strain energy is the learned potential's, at the chemical potentials given, which are in the middle of any range that is left free, and against the pure element for any added atoms. That with no reservoir has each cell at the potentials that favour it least, of those that the two crystals allow. A relaxation has settled once its forces are under 0.12 eV/Å and the next step promises under 0.03 eV, or once they are under 0.35 eV/Å and two steps have gained under 0.03 eV.", "check_against_measurements": {"summary": "This method failed its comparison with measurements on such contacts. Against 47 published barriers of cleanly laid contacts on III–V crystals, nearly all pure metals and two on an antimony-covered face, it was 0.30 eV off (root mean square), and 0.19 eV too low on average. The difference between two contacts on one crystal was 0.22 eV off, which is worse than the 0.17 eV of predicting none, though the difference between two semiconductors under one metal did beat that. These compounds, the ordered alloys and interface energies are unchecked. So these values are this method's, and aren't known to be a real contact's.", "properties": {}}, "notes": ["arsenic's chemical potential is against its layers as r²SCAN relaxed them, which lie much further apart than in grey arsenic", "every interface is clean and at 0 K; the search lets the outer 3 to 4 Å of each crystal mix, which for a reactive metal can take up most or all of the contact, as that may be only 11 Å thick", "the search is short and can miss the lowest arrangement, and the barriers have no image lowering or band bending", "the k-mesh is shifted to leave out the zone's centre, so states at a band's very edge aren't sampled; a negative barrier means that the Fermi level lies in the band, and its size is rough", "VASP supplied the band edges' small steps from the k-mesh to the true extrema, and the spin–orbit shift"], "caution": "Some of these results are doubtful; see the notes after them.", "electron_barrier_eV": 0.59, "hole_barrier_eV": 0.64, "hse06_band_gap_eV": 1.23, "interface_energy_J_per_m2": -0.63, "interface_energy_with_no_reservoir_J_per_m2": 0.76, "values_are": "means over the cells", "cells_without_a_result": 0, "barrier_standard_error_eV": 0.26, "barrier_standard_error_is": "from these cells' scatter", "chemical_potentials_against_the_elements_eV": {"Ga": -0.45, "As": -0.45, "Sc": -0.91, "Ge": -0.91}, "cells": [{"contact_face": "(010)", "contact_strains_percent": [6.5, -0.1], "area_angstrom2": 64.3, "formula": "As36Ga32Ge16Sc27", "electron_barrier_eV": 0.84, "hole_barrier_eV": 0.38, "interface_energy_J_per_m2": -0.71, "rough_electron_barriers_at_the_semiconductors_upper_and_lower_faces_from_the_field_in_its_middle_eV": [0.72, 0.96], "k_mesh": [4, 4, 1], "largest_force_eV_per_angstrom": 0.091, "relaxation_settled": true, "thickest_mixed_layer_angstrom": 2.4, "contact_atoms": 43, "contact_atoms_over_3.6_angstrom_from_the_semiconductors": 24, "structure_from_the_learned_potential": {"lattice_angstrom": [[8.019, 0.0, 0.0], [0.0, 8.019, 0.0], [-3.643, -0.009, 37.826]], "species": ["Ge", "Ge", "Ge", "Ge", "Sc", "Sc", "Sc", "Sc", "Sc", "Sc", "Sc", "Sc", "As", "As", "As", "As", "Ga", "Ga", "Ga", "Ga", "Sc", "As", "As", "As", "As", "Ga", "Ga", "Ga", "Ga", "As", "As", "As", "As", "Ga", "Ga", "Ga", "Ga", "As", "As", "As", "As", "Ga", "Ga", "Ga", "Ga", "As", "As", "As", "As", "Ga", "Ga", "Ga", "Ga", "As", "As", "As", "As", "Ga", "Ga", "Ga", "Ga", "As", "As", "As", "As", "Ga", "Ga", "Ga", "Ga", "As", "As", "As", "As", "Sc", "Sc", "Ga", "Ga", "Ga", "Ga", "As", "As", "As", "As", "Sc", "Sc", "Sc", "Sc", "Sc", "Sc", "Sc", "Sc", "Ge", "Ge", "Ge", "Ge", "Ge", "Ge", "Ge", "Ge", "Sc", "Sc", "Sc", "Sc", "Sc", "Sc", "Sc", "Sc", "Ge", "Ge", "Ge", "Ge"], "cartesian_positions_angstrom": [[5.967, 2.012, -15.568], [5.952, 6.023, -15.552], [1.979, 2.012, -15.55], [2.001, 6.022, -15.524], [7.98, 4.024, -15.153], [7.98, 8.021, -15.152], [3.959, 4.01, -15.049], [3.96, 8.034, -15.051], [6.048, 2.014, -12.77], [6.022, 6.024, -12.746], [1.932, 2.015, -12.754], [1.959, 6.023, -12.737], [7.996, 4.046, -12.508], [7.996, 8.002, -12.506], [3.99, 3.931, -12.333], [3.99, 0.096, -12.334], [5.974, 6.008, -10.035], [6.771, 1.996, -10.033], [2.018, 6.009, -10.026], [1.253, 1.998, -10.003], [4.012, 1.991, -10.044], [5.973, 0.014, -8.564], [5.971, 3.983, -8.567], [2.052, 0.012, -8.557], [2.053, 3.987, -8.558], [-0.001, 0.018, -7.126], [-0.002, 3.984, -7.131], [4.013, 4.004, -7.063], [4.013, 8.02, -7.061], [4.011, 6.011, -5.66], [4.011, 2.004, -5.646], [8.019, 6.008, -5.702], [8.019, 2.004, -5.681], [6.015, 2.005, -4.253], [6.015, 6.015, -4.253], [2.005, 2.005, -4.253], [2.005, 6.015, -4.253], [6.015, 4.01, -2.835], [6.015, 0.0, -2.835], [2.005, 4.01, -2.835], [2.005, 0.0, -2.835], [0.0, 0.0, -1.418], [0.0, 4.01, -1.418], [4.01, 0.0, -1.418], [4.01, 4.01, -1.418], [0.0, 2.005, 0.0], [0.0, 6.015, 0.0], [4.01, 2.005, 0.0], [4.01, 6.015, 0.0], [2.005, 6.015, 1.418], [2.005, 2.005, 1.418], [6.015, 6.015, 1.418], [6.015, 2.005, 1.418], [2.005, 0.0, 2.835], [2.005, 4.01, 2.835], [6.015, 0.0, 2.835], [6.015, 4.01, 2.835], [4.01, 4.01, 4.253], [4.01, 0.0, 4.253], [8.019, 4.01, 4.253], [8.019, 0.0, 4.253], [4.008, 6.012, 5.683], [4.01, 2.006, 5.666], [8.02, 6.012, 5.665], [8.018, 2.006, 5.683], [2.032, 2.014, 7.093], [1.976, 6.01, 7.097], [6.041, 6.012, 7.093], [5.986, 2.011, 7.097], [2.002, 8.023, 8.574], [6.01, 0.0, 8.578], [6.013, 4.014, 8.598], [1.999, 4.01, 8.602], [8.013, 2.047, 10.011], [4.003, 6.002, 10.008], [-0.002, 7.291, 10.001], [4.002, 0.749, 10.013], [4.007, 3.231, 10.032], [8.011, 4.811, 10.05], [5.914, 6.016, 12.292], [2.108, 6.015, 12.288], [6.118, 2.013, 12.292], [1.903, 2.014, 12.289], [0.001, 8.001, 12.698], [4.011, 8.045, 12.703], [4.012, 3.994, 12.712], [0.002, 4.032, 12.723], [6.038, 6.016, 14.999], [2.031, 6.016, 14.997], [2.028, 2.005, 14.995], [6.041, 2.005, 15.001], [0.017, 8.016, 15.456], [4.023, 8.026, 15.45], [4.025, 4.007, 15.458], [0.017, 4.016, 15.467], [2.149, 8.022, 17.263], [2.15, 4.008, 17.265], [6.168, 8.017, 17.275], [6.166, 4.013, 17.277], [0.138, 6.016, 17.735], [0.133, 2.004, 17.726], [4.144, 6.016, 17.711], [4.15, 2.003, 17.716], [2.219, 8.018, 20.002], [2.219, 4.009, 20.004], [6.238, 8.01, 20.016], [6.238, 4.016, 20.017], [0.216, 6.014, 20.492], [0.21, 2.005, 20.481], [4.198, 6.015, 20.442], [4.21, 2.005, 20.444]]}, "structure_relaxed_in_r2scan": {"lattice_angstrom": [[8.019, 0.0, 0.0], [0.0, 8.019, 0.0], [-3.762, -0.005, 37.989]], "species": ["Ge", "Ge", "Ge", "Ge", "Sc", "Sc", "Sc", "Sc", "Sc", "Sc", "Sc", "Sc", "As", "As", "As", "As", "Ga", "Ga", "Ga", "Ga", "Sc", "As", "As", "As", "As", "Ga", "Ga", "Ga", "Ga", "As", "As", "As", "As", "Ga", "Ga", "Ga", "Ga", "As", "As", "As", "As", "Ga", "Ga", "Ga", "Ga", "As", "As", "As", "As", "Ga", "Ga", "Ga", "Ga", "As", "As", "As", "As", "Ga", "Ga", "Ga", "Ga", "As", "As", "As", "As", "Ga", "Ga", "Ga", "Ga", "As", "As", "As", "As", "Sc", "Sc", "Ga", "Ga", "Ga", "Ga", "As", "As", "As", "As", "Sc", "Sc", "Sc", "Sc", "Sc", "Sc", "Sc", "Sc", "Ge", "Ge", "Ge", "Ge", "Ge", "Ge", "Ge", "Ge", "Sc", "Sc", "Sc", "Sc", "Sc", "Sc", "Sc", "Sc", "Ge", "Ge", "Ge", "Ge"], "cartesian_positions_angstrom": [[5.966, 2.014, -15.615], [5.943, 6.023, -15.598], [1.972, 2.014, -15.613], [1.998, 6.024, -15.593], [7.974, 4.028, -15.244], [7.974, 8.02, -15.244], [3.962, 4.01, -15.142], [3.962, 8.038, -15.142], [6.05, 2.015, -12.79], [6.016, 6.024, -12.759], [1.894, 2.015, -12.798], [1.921, 6.024, -12.763], [7.98, 4.05, -12.6], [7.98, 7.997, -12.601], [3.971, 3.937, -12.429], [3.971, 0.09, -12.43], [5.965, 6.012, -10.039], [6.73, 2.005, -10.029], [2.019, 6.012, -10.044], [1.211, 2.005, -10.039], [3.965, 2.0, -10.195], [5.979, 0.025, -8.556], [5.979, 3.983, -8.555], [2.041, 0.033, -8.567], [2.041, 3.976, -8.566], [0.002, 0.007, -7.123], [0.002, 4.003, -7.124], [4.008, 4.005, -7.074], [4.008, 8.026, -7.074], [4.008, 6.015, -5.665], [4.01, 2.006, -5.653], [8.021, 6.014, -5.688], [8.02, 2.006, -5.684], [6.015, 2.005, -4.253], [6.015, 6.015, -4.253], [2.005, 2.005, -4.253], [2.005, 6.015, -4.253], [6.015, 4.01, -2.835], [6.015, 0.0, -2.835], [2.005, 4.01, -2.835], [2.005, 0.0, -2.835], [0.0, 0.0, -1.418], [0.0, 4.01, -1.418], [4.01, 0.0, -1.418], [4.01, 4.01, -1.418], [0.0, 2.005, 0.0], [0.0, 6.015, 0.0], [4.01, 2.005, 0.0], [4.01, 6.015, 0.0], [2.005, 6.015, 1.418], [2.005, 2.005, 1.418], [6.015, 6.015, 1.418], [6.015, 2.005, 1.418], [2.005, 0.0, 2.835], [2.005, 4.01, 2.835], [6.015, 0.0, 2.835], [6.015, 4.01, 2.835], [4.01, 4.01, 4.253], [4.01, 0.0, 4.253], [8.019, 4.01, 4.253], [8.019, 0.0, 4.253], [4.012, 6.014, 5.674], [4.014, 2.005, 5.68], [8.024, 6.014, 5.68], [8.022, 2.005, 5.674], [2.013, 2.006, 7.095], [2.005, 6.014, 7.1], [6.023, 6.014, 7.096], [6.014, 2.006, 7.1], [2.011, 8.023, 8.589], [6.019, -0.002, 8.589], [6.021, 4.012, 8.592], [2.009, 4.007, 8.592], [8.035, 2.015, 10.138], [4.025, 6.016, 10.136], [0.003, 7.269, 10.043], [4.012, 0.76, 10.044], [4.012, 3.251, 10.045], [8.023, 4.78, 10.05], [5.929, 6.018, 12.384], [2.148, 6.018, 12.381], [6.16, 2.01, 12.384], [1.916, 2.01, 12.384], [0.032, 8.004, 12.752], [4.043, 8.045, 12.75], [4.042, 3.993, 12.752], [0.031, 4.035, 12.756], [6.057, 6.019, 15.082], [2.073, 6.019, 15.08], [2.05, 2.009, 15.083], [6.08, 2.009, 15.085], [0.049, 8.017, 15.522], [4.058, 8.03, 15.504], [4.058, 4.007, 15.505], [0.049, 4.02, 15.523], [2.11, 8.025, 17.375], [2.11, 4.013, 17.375], [6.126, 8.022, 17.378], [6.126, 4.016, 17.379], [0.104, 6.019, 17.798], [0.1, 2.009, 17.792], [4.109, 6.019, 17.771], [4.114, 2.009, 17.777], [2.155, 8.018, 20.104], [2.155, 4.018, 20.104], [6.176, 8.015, 20.107], [6.176, 4.021, 20.108], [0.152, 6.018, 20.531], [0.15, 2.009, 20.524], [4.152, 6.018, 20.486], [4.156, 2.009, 20.496]]}}, {"contact_face": "(010)", "contact_strains_percent": [6.5, -0.1], "area_angstrom2": 80.4, "formula": "As45Ga40Ge20Sc32", "electron_barrier_eV": 0.33, "hole_barrier_eV": 0.9, "interface_energy_J_per_m2": -0.56, "rough_electron_barriers_at_the_semiconductors_upper_and_lower_faces_from_the_field_in_its_middle_eV": [0.15, 0.5], "k_mesh": [4, 4, 1], "largest_force_eV_per_angstrom": 0.09, "relaxation_settled": true, "thickest_mixed_layer_angstrom": 2.6, "contact_atoms": 52, "contact_atoms_over_3.6_angstrom_from_the_semiconductors": 30, "structure_from_the_learned_potential": {"lattice_angstrom": [[4.01, 8.019, 0.0], [-8.019, 4.01, 0.0], [-2.681, -2.546, 37.374]], "species": ["Ge", "Ge", "Ge", "Ge", "Ge", "Sc", "Sc", "Sc", "Sc", "Sc", "Sc", "Sc", "Sc", "Sc", "Sc", "As", "As", "As", "As", "As", "Ga", "Ga", "Ga", "Ga", "Ga", "Sc", "As", "As", "As", "As", "As", "Ga", "Ga", "Ga", "Ga", "Ga", "As", "As", "As", "As", "As", "Ga", "Ga", "Ga", "Ga", "Ga", "As", "As", "As", "As", "As", "Ga", "Ga", "Ga", "Ga", "Ga", "As", "As", "As", "As", "As", "Ga", "Ga", "Ga", "Ga", "Ga", "As", "As", "As", "As", "As", "Ga", "Ga", "Ga", "Ga", "Ga", "As", "As", "As", "As", "As", "Ga", "Ga", "Ga", "Ga", "Ga", "As", "As", "As", "As", "As", "Sc", "Ga", "Ga", "Ga", "Ga", "Ga", "As", "As", "As", "As", "As", "Sc", "Sc", "Sc", "Sc", "Sc", "Sc", "Sc", "Sc", "Sc", "Sc", "Ge", "Ge", "Ge", "Ge", "Ge", "Ge", "Ge", "Ge", "Ge", "Ge", "Sc", "Sc", "Sc", "Sc", "Sc", "Sc", "Sc", "Sc", "Sc", "Sc", "Ge", "Ge", "Ge", "Ge", "Ge"], "cartesian_positions_angstrom": [[-5.729, 3.726, -15.31], [-0.122, 2.934, -15.333], [-4.939, 9.339, -15.301], [-2.534, 6.128, -15.277], [0.658, 8.531, -15.296], [3.487, 8.147, -14.939], [-5.32, 6.534, -14.903], [-2.128, 8.952, -14.886], [-2.919, 3.317, -14.89], [0.279, 5.741, -14.879], [-4.928, 9.385, -12.498], [-5.778, 3.724, -12.543], [-2.547, 6.069, -12.493], [0.717, 8.533, -12.568], [-0.18, 2.864, -12.559], [3.495, 8.106, -12.298], [-5.447, 6.545, -12.258], [-3.003, 3.27, -12.187], [-2.072, 8.945, -12.198], [0.258, 5.712, -12.216], [-1.349, 2.288, -10.152], [-2.688, 9.8, -9.898], [2.809, 5.992, -9.815], [-2.696, 5.987, -9.765], [-5.187, 6.076, -9.827], [0.027, 5.874, -9.579], [1.932, 8.122, -8.781], [-6.012, 3.957, -8.781], [1.972, 3.984, -8.475], [-1.978, 3.988, -8.435], [-1.977, 7.976, -8.423], [3.995, 8.023, -7.281], [-4.083, 3.982, -7.161], [0.074, 8.066, -7.068], [-4.019, 8.024, -7.004], [-0.016, 3.965, -6.96], [-4.005, 2.026, -5.67], [-4.035, 5.973, -5.682], [-4.013, 10.087, -5.709], [-0.002, 1.922, -5.685], [0.024, 6.036, -5.667], [2.005, 6.015, -4.253], [-2.005, 2.005, -4.253], [-2.005, 6.015, -4.253], [-2.005, 10.024, -4.253], [-6.015, 6.015, -4.253], [2.005, 8.019, -2.835], [-2.005, 4.01, -2.835], [-2.005, 8.019, -2.835], [-6.015, 4.01, -2.835], [2.005, 4.01, -2.835], [-4.01, 8.019, -1.418], [4.01, 8.019, -1.418], [0.0, 4.01, -1.418], [0.0, 8.019, -1.418], [-4.01, 4.01, -1.418], [-4.01, 10.024, 0.0], [0.0, 2.005, 0.0], [0.0, 6.015, 0.0], [-4.01, 2.005, 0.0], [-4.01, 6.015, 0.0], [-2.005, 6.015, 1.418], [-2.005, 10.024, 1.418], [-6.015, 6.015, 1.418], [2.005, 6.015, 1.418], [-2.005, 2.005, 1.418], [-2.005, 8.019, 2.835], [-6.015, 4.01, 2.835], [2.005, 4.01, 2.835], [2.005, 8.019, 2.835], [-2.005, 4.01, 2.835], [0.0, 4.01, 4.253], [0.0, 8.019, 4.253], [-4.01, 4.01, 4.253], [-4.01, 8.019, 4.253], [0.0, 0.0, 4.253], [-0.049, 6.01, 5.707], [-4.007, 2.005, 5.679], [-3.96, 6.017, 5.708], [-3.999, 10.017, 5.689], [-0.012, 2.012, 5.686], [-5.999, 5.986, 7.028], [1.986, 6.05, 7.032], [-1.993, 9.987, 7.082], [-2.013, 2.052, 7.086], [-2.003, 6.014, 7.227], [-6.014, 8.019, 8.41], [-5.977, 3.988, 8.496], [1.962, 8.046, 8.502], [-1.945, 8.042, 8.819], [-2.065, 3.99, 8.829], [0.016, 10.004, 9.71], [-4.012, 12.03, 9.917], [-4.157, 7.667, 9.96], [0.152, 4.362, 9.966], [-4.22, 4.99, 10.051], [0.183, 7.026, 10.071], [-5.099, 3.485, 12.018], [1.128, 8.522, 12.023], [0.476, 2.811, 12.032], [-4.445, 9.2, 12.033], [-1.98, 6.009, 12.244], [-2.296, 3.28, 12.474], [-1.677, 8.732, 12.482], [-3.986, 12.024, 12.518], [-4.74, 6.385, 12.51], [0.775, 5.619, 12.519], [-5.156, 3.602, 14.761], [1.22, 8.433, 14.762], [0.441, 2.817, 14.781], [-4.374, 9.211, 14.776], [-1.964, 6.014, 14.871], [-2.366, 3.193, 15.202], [-1.585, 8.831, 15.207], [-7.989, 4.008, 15.205], [-4.792, 6.395, 15.231], [0.856, 5.626, 15.245], [-3.093, 7.693, 17.052], [2.516, 6.876, 17.026], [-3.891, 2.075, 17.029], [-6.307, 5.267, 17.032], [-0.675, 4.472, 17.06], [-2.696, 10.483, 17.493], [-1.094, 1.664, 17.492], [-3.5, 4.866, 17.504], [-5.9, 8.068, 17.504], [-0.288, 7.291, 17.498], [-3.102, 7.664, 19.791], [2.511, 6.859, 19.774], [-3.908, 2.064, 19.778], [-6.313, 5.251, 19.783], [-0.71, 4.462, 19.794], [-2.694, 10.478, 20.235], [-1.092, 1.658, 20.237], [-3.506, 4.867, 20.248], [-5.903, 8.065, 20.241], [-0.28, 7.291, 20.223]]}, "structure_relaxed_in_r2scan": {"lattice_angstrom": [[4.01, 8.019, 0.0], [-8.019, 4.01, 0.0], [-2.555, -2.435, 37.382]], "species": ["Ge", "Ge", "Ge", "Ge", "Ge", "Sc", "Sc", "Sc", "Sc", "Sc", "Sc", "Sc", "Sc", "Sc", "Sc", "As", "As", "As", "As", "As", "Ga", "Ga", "Ga", "Ga", "Ga", "Sc", "As", "As", "As", "As", "As", "Ga", "Ga", "Ga", "Ga", "Ga", "As", "As", "As", "As", "As", "Ga", "Ga", "Ga", "Ga", "Ga", "As", "As", "As", "As", "As", "Ga", "Ga", "Ga", "Ga", "Ga", "As", "As", "As", "As", "As", "Ga", "Ga", "Ga", "Ga", "Ga", "As", "As", "As", "As", "As", "Ga", "Ga", "Ga", "Ga", "Ga", "As", "As", "As", "As", "As", "Ga", "Ga", "Ga", "Ga", "Ga", "As", "As", "As", "As", "As", "Sc", "Ga", "Ga", "Ga", "Ga", "Ga", "As", "As", "As", "As", "As", "Sc", "Sc", "Sc", "Sc", "Sc", "Sc", "Sc", "Sc", "Sc", "Sc", "Ge", "Ge", "Ge", "Ge", "Ge", "Ge", "Ge", "Ge", "Ge", "Ge", "Sc", "Sc", "Sc", "Sc", "Sc", "Sc", "Sc", "Sc", "Sc", "Sc", "Ge", "Ge", "Ge", "Ge", "Ge"], "cartesian_positions_angstrom": [[-5.732, 3.685, -15.264], [-0.13, 2.88, -15.301], [-4.952, 9.279, -15.285], [-2.544, 6.096, -15.271], [0.66, 8.498, -15.285], [3.467, 8.075, -14.943], [-5.34, 6.479, -14.902], [-2.155, 8.918, -14.887], [-2.931, 3.269, -14.884], [0.265, 5.685, -14.916], [-4.905, 9.354, -12.502], [-5.751, 3.696, -12.503], [-2.523, 6.041, -12.502], [0.741, 8.501, -12.561], [-0.165, 2.809, -12.516], [3.514, 8.07, -12.3], [-5.422, 6.495, -12.239], [-2.98, 3.234, -12.174], [-2.047, 8.909, -12.185], [0.253, 5.677, -12.289], [-1.342, 2.31, -10.092], [-2.711, 9.785, -9.899], [2.802, 6.083, -9.897], [-2.674, 5.969, -9.767], [-5.163, 6.101, -9.792], [0.053, 5.862, -9.689], [1.952, 8.151, -8.716], [-5.991, 3.953, -8.759], [1.995, 4.038, -8.466], [-1.975, 4.005, -8.381], [-1.995, 7.964, -8.407], [4.016, 8.04, -7.262], [-4.079, 3.977, -7.132], [0.063, 8.063, -7.08], [-4.022, 8.038, -6.989], [0.022, 3.978, -6.969], [-4.009, 2.018, -5.654], [-4.034, 5.981, -5.666], [-4.011, 10.098, -5.688], [0.004, 1.938, -5.667], [0.021, 6.041, -5.657], [2.005, 6.015, -4.253], [-2.005, 2.005, -4.253], [-2.005, 6.015, -4.253], [-2.005, 10.024, -4.253], [-6.015, 6.015, -4.253], [2.005, 8.019, -2.835], [-2.005, 4.01, -2.835], [-2.005, 8.019, -2.835], [-6.015, 4.01, -2.835], [2.005, 4.01, -2.835], [-4.01, 8.019, -1.418], [4.01, 8.019, -1.418], [0.0, 4.01, -1.418], [0.0, 8.019, -1.418], [-4.01, 4.01, -1.418], [-4.01, 10.024, 0.0], [0.0, 2.005, 0.0], [0.0, 6.015, 0.0], [-4.01, 2.005, 0.0], [-4.01, 6.015, 0.0], [-2.005, 6.015, 1.418], [-2.005, 10.024, 1.418], [-6.015, 6.015, 1.418], [2.005, 6.015, 1.418], [-2.005, 2.005, 1.418], [-2.005, 8.019, 2.835], [-6.015, 4.01, 2.835], [2.005, 4.01, 2.835], [2.005, 8.019, 2.835], [-2.005, 4.01, 2.835], [0.0, 4.01, 4.253], [0.0, 8.019, 4.253], [-4.01, 4.01, 4.253], [-4.01, 8.019, 4.253], [0.0, 0.0, 4.253], [-0.048, 6.009, 5.689], [-4.004, 2.005, 5.666], [-3.961, 6.018, 5.686], [-4.016, 10.025, 5.662], [-0.003, 2.01, 5.661], [-5.997, 5.993, 7.025], [1.981, 6.042, 7.038], [-2.007, 9.98, 7.067], [-2.0, 2.04, 7.087], [-2.005, 6.012, 7.215], [-6.012, 8.02, 8.403], [-5.957, 3.989, 8.453], [1.934, 8.039, 8.482], [-1.965, 8.061, 8.725], [-2.051, 3.97, 8.766], [0.038, 9.962, 9.798], [-4.009, 12.027, 9.871], [-4.128, 7.688, 9.945], [0.139, 4.35, 9.958], [-4.18, 4.961, 10.056], [0.099, 7.054, 10.137], [-5.078, 3.472, 12.045], [1.227, 8.554, 12.085], [0.507, 2.818, 12.007], [-4.388, 9.212, 12.012], [-1.944, 6.012, 12.203], [-2.258, 3.278, 12.459], [-1.619, 8.733, 12.456], [-3.954, 12.03, 12.492], [-4.7, 6.379, 12.481], [0.828, 5.644, 12.495], [-5.124, 3.617, 14.749], [1.258, 8.435, 14.76], [0.459, 2.83, 14.751], [-4.324, 9.212, 14.751], [-1.931, 6.028, 14.841], [-2.334, 3.209, 15.191], [-1.531, 8.85, 15.188], [-7.946, 4.016, 15.196], [-4.749, 6.421, 15.203], [0.883, 5.624, 15.207], [-3.139, 7.631, 17.063], [2.484, 6.824, 17.05], [-3.942, 2.015, 17.058], [-6.345, 5.224, 17.044], [-0.724, 4.415, 17.057], [-2.733, 10.437, 17.475], [-1.133, 1.609, 17.47], [-3.544, 4.813, 17.483], [-5.941, 8.029, 17.479], [-0.321, 7.238, 17.475], [-3.128, 7.644, 19.808], [2.496, 6.83, 19.798], [-3.929, 2.032, 19.794], [-6.325, 5.237, 19.793], [-0.714, 4.433, 19.796], [-2.722, 10.449, 20.215], [-1.118, 1.622, 20.201], [-3.532, 4.838, 20.214], [-5.93, 8.032, 20.204], [-0.32, 7.241, 20.203]]}}], "notes_on_the_results": {"notes": ["in cells 1 and 2 the two interfaces together are rich in the semiconductor's anions, as the search could choose among a face's endings and add atoms; a real contact with fewer to draw on could have another barrier", "at electron barriers under 0.23 eV the Fermi level is inside r²SCAN's own conduction band, whose electrons may hold the barrier up", "in all of its cells the two crystals have mixed, so the interface isn't abrupt: the barrier there is that of the mixed layer found, and not of the contact's own crystal and face, and the interface energy includes the heat of that reaction, as far as this thin cell and short search let it go", "the search could add or remove atoms at the chemical potentials given, as if from a reservoir, and the interface energy includes what that gained; had the two crystals been their only source, with pure elements left over, the same cells would give 0.76 J/m², or less if those elements reacted in turn", "the calculated gap is 0.2 to 0.4 eV narrower than the measured one"]}, "run_times": ["structure search with the learned potential PET-MAD, 8 runs (111 to 176 atoms): 376 to 960 s each on 16 vCPUs (AMD EPYC).", "r²SCAN relaxation in our DFT code, 2 runs (111 to 137 atoms): 155 to 271 s each on 16 vCPUs (AMD EPYC).", "r²SCAN single point in our DFT code (111 atoms): 653 s on 16 vCPUs (AMD EPYC).", "r²SCAN single point in our DFT code (137 atoms): 115 s on 60 vCPUs (AMD EPYC)."]}